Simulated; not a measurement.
{"formula": "TaVW4", "space_group": "P4/mmm", "property": "electric field gradients and quadrupole couplings", "method": {"name": "r²SCAN", "program": "dft", "known_error": "In our tests on 74 crystals, 83 quadrupole couplings of various elements lay typically 10% from the measured ones, and within 25% four times in five, though small ones can be far off."}, "notes": ["The gradients are for atoms at rest. Vzz is the tensor's principal value of largest size. A coupling is the size of eQVzz/h, for the isotope's tabulated quadrupole moment Q (Stone, IAEA, INDC(NDS)-0833, 2021). A site's number counts its element's sites in the structure's order.", "Spin–orbit coupling is left out, which can move the gradients at and beside Ta and W. In our tests it moved some heavy elements' by next to nothing, and Bi's in Bi₂Se₃ by over half.", "We haven't compared a gradient at W1 and W2 with measurement, so the known error doesn't cover it."], "caution": "Some of these results are doubtful; see the notes after them.", "values": {"sites": {"Ta": {"Vzz_1e21_V_per_m2": 5.06, "asymmetry": 0.0, "isotope": "181Ta", "quadrupole_coupling_size_MHz": 388, "highest_NQR_line_MHz": 83.1}, "V": {"Vzz_1e21_V_per_m2": -0.49, "asymmetry": 0.0, "Vzz_axis": "along c", "isotope": "51V", "quadrupole_coupling_size_MHz": 0.622, "highest_NQR_line_MHz": 0.133}, "W1": {"Vzz_1e21_V_per_m2": -3.71, "asymmetry": 0.0}, "W2": {"Vzz_1e21_V_per_m2": 3.1, "asymmetry": 0.0}}}, "structure": {"cell": {"a": 3.154, "c": 9.482}, "sites": [["Ta", "1a", 0, 0, 0], ["V", "1d", 0.5, 0.5, 0.5], ["W", "2g", 0, 0, 0.339], ["W", "2h", 0.5, 0.5, 0.1753]], "relaxed_in": "r²SCAN", "starting_structure": "a calculated one from the Alexandria database"}, "ground_state": {"method": "r²SCAN", "program": "dft", "energy_above_hull_meV_per_atom": 15, "magnetic_order": "none"}, "notes_on_the_results": {"notes": ["By Löwdin's projections, V's d orbitals hold 3.92 electrons, and dxy + dx²−y² − (dxz + dyz)/2 − dz² is −0.03, with z along the axis of Vzz. These counts move charge from anions to cations, so they compare only between sites with like neighbours, and to about 0.03 electron. A positive imbalance makes Vzz more positive, but uneven p orbitals, which aren't counted, often outweigh it.", "At Ta, W1 and W2, a coarser mesh of k-points may change the gradient by up to a quarter, or by 0.04 × 10²¹ V/m² where it is small."]}, "run_times": {"this_property": ["r²SCAN single point with electric field gradients (6 atoms, 3,888 k-points): 11 s on 16 vCPUs (AMD EPYC).", "r²SCAN single point with electric field gradients (6 atoms, 1,960 k-points): 16 s on 4 vCPUs (AMD EPYC).", "r²SCAN single point (6 atoms, 968 k-points): 14 s on 4 vCPUs (AMD EPYC).", "Together these used 4.9 vCPU-minutes."]}}